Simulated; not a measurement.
{"formula": "HfZr5C4", "space_group": "C2/m", "property": "Bader charges", "method": {"name": "r²SCAN, with Bader's analysis of the density", "program": "our DFT code", "known_error": "In our tests on over 100 crystals, our DFT code's and VASP's mean charges of an element differed by 0.01 e in the median, and by about 0.3 e at most, in perchlorates, where our DFT code's match a calculation with all the electrons."}, "notes": ["Sites are numbered by element in the order of the structure's list, and are given only where an element's atoms differ by 0.05 e or more.", "A Bader charge is not an oxidation state: in a salt it's usually smaller, and in an alloy it also counts how the atoms share the space.", "Our own script averages the atoms' charges, and gives any maximum of the density on a bond between two like atoms of a non-metal or metalloid to those atoms.", "Electrons between the atoms, as in an electride, count as an atom's unless the density has a maximum there.", "The values leave out spin–orbit coupling."], "structure": {"cell": {"a": 14.408, "b": 3.331, "c": 6.666, "beta": 103.87}, "sites": [["Hf", "2a", 0, 0, 0], ["Zr", "2c", 0, 0, 0.5], ["Zr", "4i", 0.3349, 0, 0.15], ["Zr", "4i", 0.338, 0, 0.6814], ["C", "4i", 0.1676, 0, 0.0894], ["C", "4i", 0.4986, 0, 0.7496]], "relaxed_in": "r²SCAN", "starting_structure": "a calculated one from the Alexandria database"}, "values": {"mean_charges_e": {"Hf": 1.98, "Zr": 1.36, "C": -2.19}, "charges_of_unlike_sites_e": {"Zr1": 1.18, "Zr2": 1.52, "Zr3": 1.28}, "mean_basin_volumes_Å3": {"Hf": 11.5, "Zr": 16.8, "C": 14.9}}, "ground_state": {"method": "r²SCAN", "program": "our DFT code", "energy_above_hull_meV_per_atom": 63, "magnetic_order": "none"}, "run_times": {"this_property": ["Our DFT code, r²SCAN single point with Bader charges (10 atoms, 600 k-points): 11 s on 16 vCPUs (AMD EPYC)."]}}